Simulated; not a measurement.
{"formula": "LaMg2Pd4Al", "space_group": "R-3m", "property": "relaxed structure and formation energy", "method": {"name": "r²SCAN", "program": "dft", "known_error": "On alloys and other crystals with few anions or none in our tests, it missed measured formation enthalpies by 0.05 eV per atom and volumes by 1.5% on average. Its competing phases and elements may have used any of our builds. Put on one zero, their energies agreed within 0.13 meV per atom in nine of ten, but about one magnetic run in fifty ended in another state."}, "notes": ["A learned potential took the relaxation's first steps, and DFT finished it. No distortion of lower symmetry was looked for, except any that an order of spins or orbitals brings, so the crystal may be unstable against one.", "The hull is built from a list of measured and predicted phases of these elements, in the same method. Most of those were relaxed by a learned potential and then loosely by DFT, which in a few left the potential's cell as it was.", "In our tests the cohesive energies of 22 transition metals missed by 0.4 eV per atom on average, and a compound carries its elements' errors in proportion.", "The states at the Fermi level are averaged over about 0.1 eV.", "A label such as Pd1 counts that element's sites, in the structure's order.", "Our list of phases has no other structure of this formula, so none was compared."], "values": {"formation_energy_eV_per_atom": -0.752, "energy_above_hull_meV_per_atom": 61, "cohesive_energy_eV_per_atom": 4.17, "band_gap_eV": 0.0, "states_at_fermi_level_per_eV_per_atom": 0.47, "unenhanced_sommerfeld_coefficient_mJ_per_K2_per_mol_of_atoms": 1.11, "density_g_per_cm3": 7.2, "volume_Å3_per_atom": 18.46, "magnetic_order": "none", "dimensions_of_bonding": 3, "is_polar": false, "nearest_neighbours_Å": {"Pd–Al": 2.53, "Mg–Pd": 2.63, "La–Pd": 3.16}, "neighbours": {"La": "8 Pd (6 at 3.16 and 2 at 3.57 Å) and 6 Mg at 3.62 Å", "Mg": "7 Pd (3 at 2.63, 1 at 2.67 and 3 at 2.72 Å), 3 Al at 3.13 Å and 3 La at 3.62 Å", "Pd1": "4 Mg (1 at 2.67 and 3 at 2.72 Å), 3 Al at 2.67 Å, 6 Pd at 3.05 Å and 1 La at 3.57 Å", "Pd2": "1 Al at 2.53 Å, 3 Mg at 2.63 Å, 3 Pd at 3.05 Å and 3 La at 3.16 Å", "Al": "8 Pd (2 at 2.53 and 6 at 2.67 Å) [cube]"}, "lowest_mixture_of_other_formulas": [{"formula": "Mg5Pd6Al", "space_group": "Immm", "share_of_atoms": 0.6, "formation_energy_eV_per_atom": -0.761, "structure_is_from": "Alexandria"}, {"formula": "LaPd2Al", "space_group": "Pnma", "share_of_atoms": 0.3, "formation_energy_eV_per_atom": -0.905, "structure_is_by_analogy": true}, {"formula": "LaPd", "space_group": "Cmcm", "share_of_atoms": 0.1, "formation_energy_eV_per_atom": -0.844, "structure_is_from": "the Materials Project"}], "energy_above_that_mixture_meV_per_atom": 61}, "structure": {"cell": {"a": 4.396, "c": 26.472}, "sites": [["La", "3a", 0, 0, 0], ["Mg", "6c", 0, 0, 0.2358], ["Pd", "6c", 0, 0, 0.1348], ["Pd", "6c", 0, 0, 0.4044], ["Al", "3b", 0, 0, 0.5]], "relaxed_in": "r²SCAN", "before_relaxation": {"source": "a calculated one from the Alexandria database", "space_group": "R-3m", "cell": {"a": 4.443, "c": 26.276}, "sites": [["La", "3a", 0, 0, 0], ["Mg", "6c", 0, 0, 0.237], ["Pd", "6c", 0, 0, 0.1342], ["Pd", "6c", 0, 0, 0.4029], ["Al", "3b", 0, 0, 0.5]]}}, "notes_on_the_results": {"notes": ["The formation energy is relative to double hcp La, hcp Mg, fcc Pd (ferromagnetic in r²SCAN, unlike the real metal; the moments lower that metal by about 10 meV per Pd atom) and fcc Al.", "No lower state came from starting with parallel spins."]}, "run_times": {"relaxation_and_ground_state": ["The learned potential PET-MAD, first guess at the structure, which DFT may not use (8 atoms): 9 s on 4 vCPUs (AMD EPYC).", "r²SCAN single point, 5 runs (8 atoms): from 10 s (256 k-points, light settings) to 23 s (722 k-points) on 4 vCPUs (Intel Xeon), summing to 78 s.", "r²SCAN relaxation (8 atoms, 338 k-points, 6 steps): 7 s on 16 vCPUs (AMD EPYC).", "r²SCAN single point with band energies (8 atoms, 392 k-points, bands at 156 k-points): 10 s on 16 vCPUs (Intel Xeon).", "Together these used 10 vCPU-minutes."]}}